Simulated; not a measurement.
{"series": "Substitutes for Zn, and its vacancy, at the perfect screw dislocation (shuffle set) in ZnS", "what_changes": "the defect", "about": "These values are gathered from the members' own records, and the series may have further members that aren't given here. A pair of members is compared in the methods that have both. The methods disagree on it if two put it in opposite orders, each by more than any stated margin, and it's otherwise too close to tell if one is within that margin. Signs are counted likewise. A percentage is null where the mean size is within the margin. Agreement between methods doesn't show that they're right.", "quantities": [{"quantity": "the binding energy at the best place found, with the Fermi level at mid-gap unless a note says otherwise, in eV (positive for attraction)", "methods_and_checks": ["Plane-wave PAW DFT, on periodic arrays of dislocations 1 to 4 nm apart. r²SCAN relaxed the structures, and the other methods are single points. This kind of calculation missed its small check against measurements. In Si, r²SCAN binds neutral O 44% and neutral B 90% more strongly than measured, and neutral Au 53% more weakly, though measurements average over sites. A weaker check of sites, mostly against images of nitride alloys, passed with 9 of 10: in eight cases in GaN, AlN and diamond (four from one experiment) r²SCAN puts the solute on the observed side of the core, as its size alone would, and in GaN it picks the dislocation that gathers more Al, but not the one that gathers more Mg. Binding energies in other hosts, and the charge levels, are unchecked."], "members": [{"member": "vacancy", "note": "Its charge is −2 at the core and −2 in the perfect crystal.", "r²SCAN": 0.8, "HSE06": 0.76, "dielectric-dependent r²SCAN hybrid": 0.83}, {"member": "Li", "note": "Its charge is −1 at the core and −1 in the perfect crystal.", "r²SCAN": 0.47, "HSE06": 0.44, "dielectric-dependent r²SCAN hybrid": 0.47}, {"member": "Na", "note": "Its charge is −1 at the core and −1 in the perfect crystal.", "r²SCAN": 0.95, "HSE06": 0.92, "dielectric-dependent r²SCAN hybrid": 0.95}, {"member": "Mg", "r²SCAN": 0.32, "HSE06": 0.31, "dielectric-dependent r²SCAN hybrid": 0.31}, {"member": "Al", "note": "Its charge is +1 at the core and +1 in the perfect crystal.", "r²SCAN": 0.09, "HSE06": 0.05, "dielectric-dependent r²SCAN hybrid": 0.08}, {"member": "S", "note": "Its charge is −2 at the core and 0 in the perfect crystal. Its record lists doubts.", "r²SCAN": 2.44, "HSE06": 2.13, "dielectric-dependent r²SCAN hybrid": 2.45}, {"member": "Cu", "note": "Its charge is −1 at the core and −1 in the perfect crystal.", "r²SCAN": 0.27, "HSE06": 0.2, "dielectric-dependent r²SCAN hybrid": 0.27}, {"member": "Ga", "note": "Its charge is +1 at the core and +1 in the perfect crystal.", "r²SCAN": 0.09, "HSE06": 0.05, "dielectric-dependent r²SCAN hybrid": 0.08}, {"member": "Ag", "note": "Its charge is −1 at the core and −1 in the perfect crystal.", "r²SCAN": 0.62, "HSE06": 0.59, "dielectric-dependent r²SCAN hybrid": 0.63}, {"member": "Cd", "r²SCAN": 0.41, "HSE06": 0.37, "dielectric-dependent r²SCAN hybrid": 0.4}, {"member": "In", "note": "Its charge is +1 at the core and +1 in the perfect crystal.", "r²SCAN": 0.25, "HSE06": 0.2, "dielectric-dependent r²SCAN hybrid": 0.23}, {"member": "Sn", "note": "Its charge is 0 at the core and +1 in the perfect crystal.", "r²SCAN": 1.43, "HSE06": 1.31, "dielectric-dependent r²SCAN hybrid": 1.38}, {"member": "Hg", "r²SCAN": 0.43, "HSE06": 0.36, "dielectric-dependent r²SCAN hybrid": 0.4}], "agreement": {"margin": 0.03, "all methods": {"on_each_member's_sign": {"agree": 13, "disagree": 0}, "on_each_pair's_order": {"agree": 75, "disagree": 0, "too_close_to_tell": 3}}, "HSE06 against r²SCAN": {"on_each_member's_sign": {"agree": 13, "disagree": 0}, "on_each_pair's_order": {"agree": 75, "disagree": 0, "too_close_to_tell": 3}, "mean_difference": -0.0677, "mean_absolute_difference_as_percent_of_the_mean_size": 10.3, "mean_absolute_difference_in_changes_between_members_as_percent_of_their_mean_size": 9.9}, "dielectric-dependent r²SCAN hybrid against r²SCAN": {"on_each_member's_sign": {"agree": 13, "disagree": 0}, "on_each_pair's_order": {"agree": 75, "disagree": 0, "too_close_to_tell": 3}, "mean_difference": -0.00692, "mean_absolute_difference_as_percent_of_the_mean_size": 2.2, "mean_absolute_difference_in_changes_between_members_as_percent_of_their_mean_size": 3.3}}}]}